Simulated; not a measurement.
{"formula": "Rb2CuHgF6", "space_group": "I4/mmm", "property": "magnetic ordering temperature, exchange couplings and magnons", "method": {"name": "r²SCAN+U (U = 3 eV on Cu) fit to collinear orders' energies, with a classical Monte Carlo", "program": "The DFT code and UppASD 6.0.2", "known_error": "Our tests had too few crystals with such spins to give its error."}, "notes": ["The couplings are from the energies of collinear orders, with the relaxed crystal held. 14 runs were made, in cells of up to 40 atoms. The k-meshes have 16 to 32 points.", "The Curie–Weiss temperature is much rougher than an ordering temperature, and can have the wrong sign where couplings compete.", "With the same couplings, quantum spins S would have mean-field and Curie–Weiss temperatures (S + 1)/S times as large as these classical ones.", "With a U the couplings and magnons may still be too strong. Classical spins order too low, which can hide that in the temperature.", "The values leave out spin–orbit coupling.", "The remaining notes are on the crystal's structure and ground state.", "In our tests on five chlorides and bromides, the gap in r²SCAN with a U was up to 1.5 eV too narrow. We have tested no fluoride, whose gap may be several eV too narrow.", "r²SCAN+U can choose the wrong magnetic order, or give one to a crystal that really has none.", "With a U, an order of the d orbitals can distort a crystal far more than it really does."], "caution": "Some of these results are doubtful; see the notes after them.", "structure": {"cell": {"a": 6.084, "c": 8.811}, "sites": [["Rb", "4d", 0, 0.5, 0.25], ["Cu", "2a", 0, 0, 0], ["Hg", "2b", 0, 0, 0.5], ["F", "4e", 0, 0, 0.2588], ["F", "8h", 0.2226, 0.2226, 0]], "relaxed_in": "r²SCAN+U (U = 3 eV on Cu)", "starting_structure": "a calculated one from the Open Quantum Materials Database"}, "values": {"neel_temperature_K": null}, "ground_state": {"method": "r²SCAN+U", "program": "dft", "energy_above_hull_meV_per_atom": 0, "magnetic_order": "antiferromagnetic"}, "notes_on_the_results": {"notes": ["Without a U, this fit gave KCuF₃ five times its measured temperature, so with spins on Cu none of the figures below is given as a value.", "They are fitted to E = −Σ J e·e over pairs of unit vectors, so a positive J favours parallel spins. There are 5 couplings, out to 8.6 Å, which take in those of longer bonds. The fit misses the energies by 0.00 meV per spin, where those energies span 3.0 meV per spin. The spins are Cu 1.0 μB, by the orders' net moments.", "The chief couplings in meV, each with the first atom's number of such neighbours and how their spins lie: Cu–Cu −0.52 (4 at 6.08 Å, opposed), +0.23 (8 at 6.16 Å, half opposed), +0.03 (2 at 8.60 Å, parallel), +0.01 (2 at 8.60 Å, parallel).", "All of one atom's couplings add up to: Cu +2.16 meV. In such a sum each counts as positive where it favours this order. In the model, parallel spins lie 1.1 meV per spin above this order, with the structure held.", "In the model this order is stable against every small turn, so no spiral, canting or other order lies lower.", "In a classical Monte Carlo (UppASD) it orders at 3.5 K, against 8.4 K in mean field. In one direction its order has next to no stiffness, since its layers or chains are hardly coupled or since couplings cancel, and a lone layer or chain of such spins never quite orders. So the Monte Carlo's figure is only an estimate: the temperature at which the order spreads across the finite sample that was simulated, or across one of its layers. Whether and where the real crystal orders would depend on its anisotropy and on quantum fluctuations, which are left out. Couplings that oppose this order cancel 30% of those that favour it. The Monte Carlo's figure is sensitive to errors in that share. The Curie–Weiss temperature is −0.50 K for these classical spins.", "Magnons, by UppASD's linear spin-wave theory without anisotropy: their band is 6.2 meV wide, and long waves travel at 2.5 km/s in the fastest direction. The long waves' speed in the slowest direction couldn't be settled.", "The remaining notes are on the crystal's structure and ground state.", "The crystal's relaxation began in space group Fm-3m with 10 atoms in the primitive cell, and didn't keep that symmetry."]}, "run_times": {"this_property": ["r²SCAN+U single point, 2 runs (20 atoms, 32 k-points, spin-polarised): 34 to 40 s each on 4 vCPUs (Intel Xeon).", "r²SCAN+U single point, 12 runs (40 atoms, spin-polarised): from 8 s to 40 s (both of those: 16 k-points) on 16 vCPUs, summing to 4.3 min.", "UppASD, classical Heisenberg Monte Carlo temperature scan with the model's ground state and spin waves (2 spins and 16 couplings per cell, supercells of some thousands of spins): 26 s on 16 vCPUs (AMD EPYC).", "Together these used 81 vCPU-minutes."]}}